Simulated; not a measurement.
{"formula": "EuFe2B6", "space_group": "Immm", "property": "Mössbauer parameters", "of": {"nucleus": "151Eu"}, "method": {"name": "r²SCAN", "program": "dft", "known_error": "In our tests its isomer shifts missed 26 measured ones by 1.3 mm/s on average, of a range of 14."}, "notes": ["The parameters are for atoms at rest. Velocities are for the γ ray of 21.54 keV. The coupling is eQVzz, for the ground level's tabulated quadrupole moment Q of +903 mb (Stone, IAEA, INDC(NDS)-0833, 2021).", "The isomer shift is against EuF₃, from the density at the nucleus by a straight line that is fitted to the measured shifts of 26 sites. It spreads the shifts of Eu(II) about half as widely again as they are measured. For Eu(III) it has held only in oxides and a fluoride. Beside Cl and Br, r²SCAN left that ion partly divalent, and its shift 4 mm/s too low. We haven't compared this nucleus's calculated couplings with measured ones.", "Spin–orbit coupling is left out, which can move the gradients at and beside Eu. In our tests it moved some heavy elements' by next to nothing, and Bi's in Bi₂Se₃ by over half.", "The gradients are those of the magnetic state, whose order, uneven filling of the orbitals or slight distortion can give a site a gradient or an asymmetry that the structure's symmetry forbids.", "In a metal, Eu that is really trivalent or of intermediate valence can come out too nearly divalent, with a shift that is several mm/s too low.", "The remaining notes are on the crystal's structure and ground state.", "r²SCAN puts Eu's filled 4f levels too high, which narrows the gap of a compound of divalent Eu or closes it, and its volume can be 5% too small. It also binds trivalent Eu too weakly, by about 0.6 eV for each Eu atom beyond its usual error, in our test against measurement. r²SCAN puts the magnetic metals Cr, Fe and Co too low in energy beside many of their compounds, so one that has been made can seem unstable, most of all where that element is among its competing phases.", "A non-collinear magnetic order, of which none was calculated, may be lower.", "r²SCAN can give a metal moments that are too large, or that the real one lacks, and can choose the wrong order."], "values": {"sites": {"Eu": {"isomer_shift_mm_per_s": -5.3, "quadrupole_coupling_mm_per_s": 8.74, "Vzz_1e21_V_per_m2": 6.96, "asymmetry": 0.27, "Vzz_axis": "along a (towards a neighbouring Eu)"}}}, "structure": {"cell": {"a": 3.084, "b": 6.388, "c": 8.286}, "sites": [["Eu", "2a", 0, 0, 0], ["Fe", "4j", 0.5, 0, 0.3447], ["B", "4h", 0, 0.1398, 0.5], ["B", "8l", 0, 0.2357, 0.3042]], "relaxed_in": "r²SCAN", "starting_structure": "a calculated one, made by putting other elements into a structure from the Materials Project or the Crystallography Open Database and relaxing it with the learned potential PET-OMat"}, "ground_state": {"method": "r²SCAN", "program": "dft", "energy_above_hull_meV_per_atom": 56, "magnetic_order": "antiferromagnetic"}, "notes_on_the_results": {"notes": ["No hyperfine field is given, since in our tests at Eu and Gd its contact part was 3 to 8 times the whole measured field."]}, "run_times": {"this_property": ["r²SCAN single point with electric field gradients, 2 runs (18 atoms, spin-polarised): 35 s (560 k-points) and 48 s (1,176 k-points) on 16 vCPUs (Intel Xeon)."]}}